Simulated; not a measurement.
{"formula": "NiRhPd", "space_group": "Pmm2", "property": "Bader charges", "method": {"name": "r²SCAN, with Bader's analysis of the density", "program": "our DFT code", "known_error": "In our tests on over 100 crystals, our DFT code's and VASP's mean charges of an element differed by 0.01 e in the median, and by about 0.3 e at most, in perchlorates, where our DFT code's match a calculation with all the electrons."}, "notes": ["Sites are numbered by element in the order of the structure's list, and are given only where an element's atoms differ by 0.05 e or more.", "A Bader charge is not an oxidation state: in a salt it's usually smaller, and in an alloy it also counts how the atoms share the space.", "Our own script averages the atoms' charges, and gives any maximum of the density on a bond between two like atoms of a non-metal or metalloid to those atoms.", "Electrons between the atoms, as in an electride, count as an atom's unless the density has a maximum there.", "The remaining notes are on the crystal's structure and ground state.", "r²SCAN can give a metal moments that are too large, or that the real one lacks, and can choose the wrong order."], "caution": "The crystal's structure or ground state is in some doubt; see the notes after the results.", "structure": {"cell": {"a": 2.683, "b": 3.717, "c": 8.007}, "sites": [["Ni", "1a", 0, 0, 0], ["Ni", "1d", 0.5, 0.5, 0.1566], ["Rh", "1a", 0, 0, 0.3081], ["Rh", "1d", 0.5, 0.5, 0.475], ["Pd", "1a", 0, 0, 0.6584], ["Pd", "1d", 0.5, 0.5, 0.8425]], "relaxed_in": "r²SCAN", "starting_structure": "a calculated one from the Alexandria database"}, "values": {"mean_charges_e": {"Ni": 0.21, "Rh": -0.05, "Pd": -0.15}, "charges_of_unlike_sites_e": {"Ni1": 0.24, "Ni2": 0.17, "Rh1": -0.11, "Rh2": 0.0, "Pd1": -0.1, "Pd2": -0.2}, "mean_basin_volumes_Å3": {"Ni": 11.0, "Rh": 14.2, "Pd": 14.8}}, "ground_state": {"method": "r²SCAN", "program": "our DFT code", "energy_above_hull_meV_per_atom": 62, "magnetic_order": "ferromagnetic"}, "notes_on_the_results": {"notes": ["The remaining notes are on the crystal's structure and ground state.", "The ground state leaves out spin–orbit coupling, which is strong on Rh, and can change or remove the moments, and with them the order and any gap."]}, "run_times": {"this_property": ["Our DFT code, r²SCAN single point with Bader charges (6 atoms, 1,120 k-points, spin-polarised): 5.2 min on 4 vCPUs (Intel Xeon)."]}}